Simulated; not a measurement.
{"formula": "KNaSeO4", "space_group": "I-4", "property": "Bader charges", "method": {"name": "r²SCAN, with Bader's analysis of the density", "program": "our DFT code", "known_error": "In our tests on over 100 crystals, our DFT code's and VASP's mean charges of an element differed by 0.01 e in the median, and by about 0.3 e at most, in perchlorates, where our DFT code's match a calculation with all the electrons."}, "notes": ["A Bader charge is not an oxidation state: in a salt it's usually smaller, and in an alloy it also counts how the atoms share the space.", "Our own script averages the atoms' charges, and gives any maximum of the density on a bond between two like atoms of a non-metal or metalloid to those atoms.", "The remaining notes are on the crystal's structure and ground state.", "The gap in r²SCAN is typically 20 to 30% too narrow, by our tests."], "values": {"mean_charges_e": {"K": 0.89, "Na": 0.9, "Se": 2.95, "O": -1.19}, "mean_basin_volumes_Å3": {"K": 22.0, "Na": 9.5, "Se": 8.6, "O": 20.6}}, "structure": {"cell": {"a": 5.917, "c": 8.155}, "sites": [["K", "2a", 0, 0, 0], ["Na", "2b", 0, 0, 0.5], ["Se", "2c", 0, 0.5, 0.25], ["O", "8g", 0.1288, 0.3098, 0.3641]], "relaxed_in": "r²SCAN", "starting_structure": "a calculated one from the Alexandria database"}, "ground_state": {"method": "r²SCAN", "program": "our DFT code", "energy_above_hull_meV_per_atom": 58, "magnetic_order": "none"}, "notes_on_the_results": {"notes": ["The basins leave out 14% of the cell, where the density is under 0.001 electrons per bohr³."]}, "run_times": {"this_property": ["Our DFT code, r²SCAN single point with Bader charges (7 atoms, 7×7×7 k-mesh): 17 s on 4 vCPUs (Intel Xeon)."]}}